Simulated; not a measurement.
{"series": "Responses to fields and strains: AlN with 8 X on cation sites and 8 Ti on cation sites, in a cell of 48 formula units, as a film at +1% strain", "what_changes": "the element X", "about": "These values are gathered from the members' own records, and the series may have further members that aren't given here. A pair of members is compared in the methods that have both. The methods disagree on it if two put it in opposite orders, each by more than any stated margin, and it's otherwise too close to tell if one is within that margin. Signs are counted likewise. A percentage is null where the mean size is within the margin. Agreement between methods doesn't show that they're right.", "quantities": [{"quantity": "the wurtzite phase's static permittivity along c", "methods_and_checks": ["DFT, for one domain at 0 K, from structures that the learned potential PET-MAD proposed. Each functional has its own relaxations. Against measurements, the static permittivity of stress-free cells in r²SCAN+rVV10 had errors of −35 to +15% (9 values) in AlN and its alloys."], "members": [{"member": "Mg", "r²SCAN+rVV10": 12.19, "r²SCAN": 12.18, "PBEsol": 13.21, "LDA": 12.99}, {"member": "Ca", "r²SCAN+rVV10": 12.86, "r²SCAN": 13.09, "PBEsol": 13.82, "LDA": 13.44}, {"member": "Zn", "r²SCAN+rVV10": 12.82, "r²SCAN": 12.85, "PBEsol": 13.89, "LDA": 13.6}], "agreement": {"margin": 0.05, "all methods": {"on_each_member's_sign": {"agree": 3, "disagree": 0}, "on_each_pair's_order": {"agree": 2, "disagree": 1}}, "r²SCAN against r²SCAN+rVV10": {"on_each_member's_sign": {"agree": 3, "disagree": 0}, "on_each_pair's_order": {"agree": 2, "disagree": 0, "too_close_to_tell": 1}, "mean_difference": 0.0833, "mean_absolute_difference_as_percent_of_the_mean_size": 0.7, "mean_absolute_difference_in_changes_between_members_as_percent_of_their_mean_size": 35.8}, "PBEsol against r²SCAN+rVV10": {"on_each_member's_sign": {"agree": 3, "disagree": 0}, "on_each_pair's_order": {"agree": 2, "disagree": 0, "too_close_to_tell": 1}, "mean_difference": 1.02, "mean_absolute_difference_as_percent_of_the_mean_size": 8.1, "mean_absolute_difference_in_changes_between_members_as_percent_of_their_mean_size": 16.4}, "LDA against r²SCAN+rVV10": {"on_each_member's_sign": {"agree": 3, "disagree": 0}, "on_each_pair's_order": {"agree": 2, "disagree": 0, "too_close_to_tell": 1}, "mean_difference": 0.72, "mean_absolute_difference_as_percent_of_the_mean_size": 5.7, "mean_absolute_difference_in_changes_between_members_as_percent_of_their_mean_size": 32.8}}}, {"quantity": "the wurtzite phase's e33, in C/m²", "methods_and_checks": ["DFT, for one domain at 0 K, from structures that the learned potential PET-MAD proposed. Each functional has its own relaxations. Against measurements, the constants e of stress-free cells in r²SCAN+rVV10 had errors of −13 to +24% (14 values) in AlN and its alloys."], "members": [{"member": "Mg", "r²SCAN+rVV10": 2.23, "r²SCAN": 2.14, "PBEsol": 2.34, "LDA": 2.5}, {"member": "Ca", "r²SCAN+rVV10": 1.7, "r²SCAN": 1.59, "PBEsol": 1.85, "LDA": 1.99}, {"member": "Zn", "r²SCAN+rVV10": 1.91, "r²SCAN": 1.82, "PBEsol": 2.02, "LDA": 2.15}], "agreement": {"margin": 0.015, "all methods": {"on_each_member's_sign": {"agree": 3, "disagree": 0}, "on_each_pair's_order": {"agree": 3, "disagree": 0}}, "r²SCAN against r²SCAN+rVV10": {"on_each_member's_sign": {"agree": 3, "disagree": 0}, "on_each_pair's_order": {"agree": 3, "disagree": 0}, "mean_difference": -0.0967, "mean_absolute_difference_as_percent_of_the_mean_size": 5.0, "mean_absolute_difference_in_changes_between_members_as_percent_of_their_mean_size": 3.8}, "PBEsol against r²SCAN+rVV10": {"on_each_member's_sign": {"agree": 3, "disagree": 0}, "on_each_pair's_order": {"agree": 3, "disagree": 0}, "mean_difference": 0.123, "mean_absolute_difference_as_percent_of_the_mean_size": 6.3, "mean_absolute_difference_in_changes_between_members_as_percent_of_their_mean_size": 7.5}, "LDA against r²SCAN+rVV10": {"on_each_member's_sign": {"agree": 3, "disagree": 0}, "on_each_pair's_order": {"agree": 3, "disagree": 0}, "mean_difference": 0.267, "mean_absolute_difference_as_percent_of_the_mean_size": 13.7, "mean_absolute_difference_in_changes_between_members_as_percent_of_their_mean_size": 9.4}}}, {"quantity": "the wurtzite phase's d33 with its plane clamped, in pm/V", "methods_and_checks": ["DFT, for one domain at 0 K, from structures that the learned potential PET-MAD proposed. Each functional has its own relaxations. Against measurements, the constants d of stress-free cells in r²SCAN+rVV10 had errors of −22 to +28% (9 values) in AlN and its alloys."], "members": [{"member": "Mg", "r²SCAN+rVV10": 9.84, "r²SCAN": 9.31, "PBEsol": 11.53, "LDA": 12.1}, {"member": "Ca", "r²SCAN+rVV10": 7.57, "r²SCAN": 7.07, "PBEsol": 9.12, "LDA": 9.5}, {"member": "Zn", "r²SCAN+rVV10": 7.09, "r²SCAN": 6.72, "PBEsol": 8.24, "LDA": 8.47}], "agreement": {"margin": 0.05, "all methods": {"on_each_member's_sign": {"agree": 3, "disagree": 0}, "on_each_pair's_order": {"agree": 3, "disagree": 0}}, "r²SCAN against r²SCAN+rVV10": {"on_each_member's_sign": {"agree": 3, "disagree": 0}, "on_each_pair's_order": {"agree": 3, "disagree": 0}, "mean_difference": -0.467, "mean_absolute_difference_as_percent_of_the_mean_size": 5.7, "mean_absolute_difference_in_changes_between_members_as_percent_of_their_mean_size": 5.8}, "PBEsol against r²SCAN+rVV10": {"on_each_member's_sign": {"agree": 3, "disagree": 0}, "on_each_pair's_order": {"agree": 3, "disagree": 0}, "mean_difference": 1.46, "mean_absolute_difference_as_percent_of_the_mean_size": 17.9, "mean_absolute_difference_in_changes_between_members_as_percent_of_their_mean_size": 19.6}, "LDA against r²SCAN+rVV10": {"on_each_member's_sign": {"agree": 3, "disagree": 0}, "on_each_pair's_order": {"agree": 3, "disagree": 0}, "mean_difference": 1.86, "mean_absolute_difference_as_percent_of_the_mean_size": 22.7, "mean_absolute_difference_in_changes_between_members_as_percent_of_their_mean_size": 32.0}}}, {"quantity": "the wurtzite phase's thickness coupling kt², in %", "methods_and_checks": ["DFT, for one domain at 0 K, from structures that the learned potential PET-MAD proposed. Each functional has its own relaxations. Against measurements, the coupling of stress-free cells in r²SCAN+rVV10 had errors of −4 to +94% (7 values) in AlN and its alloys."], "members": [{"member": "Mg", "r²SCAN+rVV10": 16.9, "r²SCAN": 15.6, "PBEsol": 18.8, "LDA": 20.8}, {"member": "Ca", "r²SCAN+rVV10": 10.1, "r²SCAN": 8.8, "PBEsol": 12.1, "LDA": 13.7}, {"member": "Zn", "r²SCAN+rVV10": 10.6, "r²SCAN": 9.7, "PBEsol": 11.9, "LDA": 13.1}], "agreement": {"margin": 0.15, "all methods": {"on_each_member's_sign": {"agree": 3, "disagree": 0}, "on_each_pair's_order": {"agree": 2, "disagree": 1}}, "r²SCAN against r²SCAN+rVV10": {"on_each_member's_sign": {"agree": 3, "disagree": 0}, "on_each_pair's_order": {"agree": 3, "disagree": 0}, "mean_difference": -1.17, "mean_absolute_difference_as_percent_of_the_mean_size": 9.3, "mean_absolute_difference_in_changes_between_members_as_percent_of_their_mean_size": 5.9}, "PBEsol against r²SCAN+rVV10": {"on_each_member's_sign": {"agree": 3, "disagree": 0}, "on_each_pair's_order": {"agree": 2, "disagree": 1}, "mean_difference": 1.73, "mean_absolute_difference_as_percent_of_the_mean_size": 13.8, "mean_absolute_difference_in_changes_between_members_as_percent_of_their_mean_size": 10.3}, "LDA against r²SCAN+rVV10": {"on_each_member's_sign": {"agree": 3, "disagree": 0}, "on_each_pair's_order": {"agree": 2, "disagree": 1}, "mean_difference": 3.33, "mean_absolute_difference_as_percent_of_the_mean_size": 26.6, "mean_absolute_difference_in_changes_between_members_as_percent_of_their_mean_size": 20.6}}}, {"quantity": "the wurtzite phase's C33, in GPa", "methods_and_checks": ["DFT, for one domain at 0 K, from structures that the learned potential PET-MAD proposed. Each functional has its own relaxations. Against measurements, the stiffness of stress-free cells in r²SCAN+rVV10 had errors of −16 to +14% (19 values) in AlN and its alloys."], "members": [{"member": "Mg", "r²SCAN+rVV10": 227.0, "r²SCAN": 230.0, "PBEsol": 203.0, "LDA": 206.0}, {"member": "Ca", "r²SCAN+rVV10": 224.0, "r²SCAN": 224.0, "PBEsol": 203.0, "LDA": 209.0}, {"member": "Zn", "r²SCAN+rVV10": 269.0, "r²SCAN": 270.0, "PBEsol": 245.0, "LDA": 254.0}], "agreement": {"margin": 1.5, "all methods": {"on_each_member's_sign": {"agree": 3, "disagree": 0}, "on_each_pair's_order": {"agree": 2, "disagree": 1}}, "r²SCAN against r²SCAN+rVV10": {"on_each_member's_sign": {"agree": 3, "disagree": 0}, "on_each_pair's_order": {"agree": 3, "disagree": 0}, "mean_difference": 1.33, "mean_absolute_difference_as_percent_of_the_mean_size": 0.6, "mean_absolute_difference_in_changes_between_members_as_percent_of_their_mean_size": 6.7}, "PBEsol against r²SCAN+rVV10": {"on_each_member's_sign": {"agree": 3, "disagree": 0}, "on_each_pair's_order": {"agree": 2, "disagree": 0, "too_close_to_tell": 1}, "mean_difference": -23.0, "mean_absolute_difference_as_percent_of_the_mean_size": 9.6, "mean_absolute_difference_in_changes_between_members_as_percent_of_their_mean_size": 6.7}, "LDA against r²SCAN+rVV10": {"on_each_member's_sign": {"agree": 3, "disagree": 0}, "on_each_pair's_order": {"agree": 2, "disagree": 1}, "mean_difference": -17.0, "mean_absolute_difference_as_percent_of_the_mean_size": 7.1, "mean_absolute_difference_in_changes_between_members_as_percent_of_their_mean_size": 13.3}}}]}